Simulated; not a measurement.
{"formula": "EuGdMg2", "space_group": "P4/mmm", "property": "plasma frequency and Fermi velocity", "method": {"name": "r²SCAN", "program": "The DFT code and BoltzTraP2 26.3.1", "known_error": "In our tests on 28 metals, its plasma frequencies missed the measured ones by 13% in the median and were mostly too high, most of all in the magnets Fe and FeSn, at 1.7 and 2.6 times the measured."}, "notes": ["BoltzTraP2 interpolated the bands from 2546 irreducible k-points. The sums over the Fermi surface are at 300 K, without spin–orbit coupling, averaged over magnetic domains. The plasma frequency is Drude's, unscreened. All electrons are taken to have one mean free path λ, which isn't calculated. Correlations that make electrons heavier are left out.", "These are the figures of the magnetic order that is given, and can change much with that order.", "The remaining notes are on the crystal's structure and ground state.", "r²SCAN puts Eu's filled 4f levels too high, which narrows the gap of a compound of divalent Eu or closes it, and its volume can be 5% too small.", "r²SCAN can choose the wrong magnetic order in a metal."], "caution": "The crystal's structure or ground state is in some doubt; see the notes after the results.", "structure": {"cell": {"a": 3.897, "c": 7.972}, "sites": [["Eu", "1a", 0, 0, 0], ["Gd", "1b", 0, 0, 0.5], ["Mg", "2h", 0.5, 0.5, 0.2666]], "relaxed_in": "r²SCAN", "starting_structure": "a calculated one from the Alexandria database"}, "values": {"plasma_frequency_eV": 2.29, "rms_fermi_velocity_1e5_m_per_s": 2.61, "resistivity_times_mean_free_path_1e-16_ohm_m2": 28.0, "lowest_plasma_frequency_eV": 2.05, "highest_plasma_frequency_eV": 2.41, "resistivity_times_mean_free_path_along_best_axis_1e-16_ohm_m2": 25.9, "resistivity_times_mean_free_path_along_worst_axis_1e-16_ohm_m2": 33.5}, "ground_state": {"method": "r²SCAN", "program": "dft", "energy_above_hull_meV_per_atom": 8, "magnetic_order": "antiferromagnetic"}, "notes_on_the_results": {"notes": ["The plasma frequency is 2.41 eV in the ab plane and 2.05 along c, with a root mean square of 2.29. On their own k-mesh, these sums have 0.89 states per eV and atom at the Fermi level.", "The resistivity times λ is 25.9 × 10⁻¹⁶ Ω m² in the ab plane and 33.5 along c, with a harmonic mean of 28.0.", "The remaining notes are on the crystal's structure and ground state.", "Learned potentials relaxed some other structures of this formula and put them higher, and DFT didn't calculate them, so one may still be lower.", "In its magnetic order, a distortion strains the crystal by up to 2.2%, which is averaged out in the structure that is given."]}, "run_times": {"this_property": ["r²SCAN single point with band energies, 12 runs (8 atoms, 864 k-points, spin-polarised): from 34 s (bands at 507 k-points) to 2.7 min (bands at 320 k-points) on 16 vCPUs, summing to 14 min.", "BoltzTraP2, band interpolation and Boltzmann transport, 5 runs (8 atoms, 22 bands): from 6 s (160 irreducible k-points) to 59 s (2,546 irreducible k-points) on 4 vCPUs (AMD EPYC), summing to 93 s.", "Together these used 4.0 vCPU-hours."]}}